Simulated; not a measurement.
{"formula": "Ba4B11O20F", "space_group": "Cmc2_1", "property": "relaxed structure and ground state", "method": {"name": "r²SCAN", "program": "ABINIT 10.8.3", "in_general": "The crystal is relaxed with density functional theory in ABINIT, a plane-wave PAW code, using r²SCAN, a meta-GGA functional, with spin. DFT starts from a learned potential's guess (PET-MAD or PET-OMat) where that lies near the starting structure, and from the starting structure too where the guess goes far. A few collinear magnetic orders are tried wherever a moment survives, and the relaxation keeps the starting symmetry unless such an order lowers it. All this is at 0 K, for perfectly ordered crystals, without zero-point energy, spin–orbit coupling, a Hubbard U or long-range dispersion forces. ABINIT's PAW files are the JTH set, which was made with PBE.", "caveats": ["With this program's PAW files, the formation energies of some oxides, nitrides and fluorides lay 0.04 to 0.07 eV per atom from another program's in tests."]}, "structure": {"cell": {"a": 18.874, "b": 10.758, "c": 8.665}, "sites": [["Ba", "4a", 0, 0.0857, 0], ["Ba", "4a", 0, 0.3293, 0.3697], ["Ba", "8b", 0.1724, 0.2523, 0.7037], ["B", "4a", 0, 0.3296, 0.7816], ["B", "8b", 0.0652, 0.4168, 0.0135], ["B", "8b", 0.1482, 0.2534, 0.104], ["B", "8b", 0.1627, 0.0989, 0.3146], ["B", "8b", 0.1799, 0.0321, 0.0497], ["B", "8b", 0.1899, 0.4669, 0.0314], ["O", "4a", 0, 0.2433, 0.6695], ["O", "4a", 0, 0.4754, 0.058], ["O", "8b", 0.0628, 0.371, 0.85], ["O", "8b", 0.0801, 0.3122, 0.1148], ["O", "8b", 0.1223, 0.488, 0.5223], ["O", "8b", 0.1431, 0.1437, 0.0033], ["O", "8b", 0.1536, 0.0787, 0.4687], ["O", "8b", 0.165, 0.0015, 0.2139], ["O", "8b", 0.1712, 0.218, 0.2627], ["O", "8b", 0.2029, 0.341, 0.041], ["O", "8b", 0.2433, 0.4476, 0.5302], ["F", "4a", 0, 0.0895, 0.2973]], "relaxed_in": "r²SCAN", "starting_structure": "a measured one from the Crystallography Open Database", "before_relaxation": {"space_group": "Cmc2_1", "cell": {"a": 18.811, "b": 10.715, "c": 8.603}, "sites": [["Ba", "4a", 0, 0.0865, 0], ["Ba", "4a", 0, 0.3266, 0.3717], ["Ba", "8b", 0.1743, 0.2508, 0.7132], ["B", "4a", 0, 0.3301, 0.7835], ["B", "8b", 0.0645, 0.4166, 0.0134], ["B", "8b", 0.1469, 0.2542, 0.1118], ["B", "8b", 0.1617, 0.0993, 0.3238], ["B", "8b", 0.1805, 0.0322, 0.059], ["B", "8b", 0.1903, 0.4664, 0.0361], ["O", "4a", 0, 0.2413, 0.6697], ["O", "4a", 0, 0.4785, 0.0554], ["O", "8b", 0.0621, 0.3686, 0.8509], ["O", "8b", 0.079, 0.3133, 0.1162], ["O", "8b", 0.1223, 0.4896, 0.5211], ["O", "8b", 0.143, 0.1431, 0.0106], ["O", "8b", 0.1534, 0.0794, 0.4788], ["O", "8b", 0.1665, 0.0025, 0.2238], ["O", "8b", 0.168, 0.2201, 0.2725], ["O", "8b", 0.2033, 0.3413, 0.0495], ["O", "8b", 0.2431, 0.4474, 0.5357], ["F", "4a", 0, 0.0881, 0.2976]]}}, "values": {"volume_Å3_per_atom": 12.22, "density_g_per_cm3": 3.8, "formation_energy_eV_per_atom": -2.882, "band_gap_eV": 5.55, "least_direct_gap_eV": 5.56, "magnetic_order": "none"}, "measured": ["Measured at an unlisted temperature: a = 18.811 Å, b = 10.715 Å and c = 8.603 Å (Wu et al., Journal of the American Chemical Society, 2013; COD 4119492). The relaxed volume is 1.5% larger. In the measured cell, the relaxed fractional coordinates put every atom within 0.08 Å of its measured place."], "notes_on_the_results": {"notes": ["Relaxed Ba₄B₁₁O₂₀F: space group Cmc2_1, 72 atoms in the primitive cell, 12.22 Å³ per atom, 3.80 g/cm³", "Neighbours: Ba1 has 2 F at 2.58 Å and 7 O at 2.77 to 3.41 Å [2 more O at 3.54 Å]. Ba2 has 1 F at 2.65 Å and 7 O (4 at 2.66 to 2.76 and 3 at 3.13 to 3.16 Å) [2 more O at 3.44 Å]. Ba3 has 10 O at 2.74 to 3.27 Å [3 more O at 3.84 to 3.94 Å]. B1, B4 and B6 have 3 O at 1.34 to 1.40 Å. B2, B3 and B5 have 4 O at 1.44 to 1.50 Å. O1 has 1 B at 1.34 Å and 4 Ba (1 at 2.76, 2 at 3.27 and 1 at 3.33 Å). O2 and O4 have 2 B at 1.44 to 1.45 Å (118° apart) and 2 Ba (1 at 2.66 to 2.68 and 1 at 3.03 to 3.13 Å). O3, O7, O8, O9 and O11 have 2 B at 1.36 to 1.50 Å (117 to 129° apart) and 1 Ba at 2.74 to 3.01 Å. O5 and O10 have 2 B at 1.37 to 1.50 Å (116 to 121° apart) and 2 Ba at 2.92 to 3.16 Å. O6 has 2 B at 1.44 and 1.47 Å (118° apart) and 2 Ba at 2.77 and 2.90 Å. F has 3 Ba (2 at 2.58 and 1 at 2.65 Å). The shortest Ba–B distance is 3.24 Å.", "DFT ends in this structure both from the starting structure and from a learned potential's guess.", "Formation energy: −2.882 eV per atom, from bcc Ba (space group Im-3m), α-rhombohedral B (space group R-3m), O₂ molecules and F₂ molecules.", "Magnetism: no moments survive from a start with parallel spins.", "Band gap (r²SCAN): 5.55 eV, indirect, from a point near k = (0, 0, 0.3) to Γ. At their nearest, the two edges' k-points lie 0.21 Å⁻¹ apart. The least direct gap is 5.56 eV, at Γ. Here k is in the reciprocal axes of the conventional cell."]}, "run_times": {"this_calculation": ["The learned potential PET-MAD, first guess at the structure, which DFT may not use (72 atoms): 32 s on 4 vCPUs (AMD EPYC).", "ABINIT, r²SCAN single point, 3 runs (72 atoms): from 39 min (36 k-points) to 41 min (9 k-points, spin-polarised, light settings) on 16 vCPUs (AMD EPYC), summing to 2.0 h.", "The learned potential PET-OMat, finite-difference Hessian to precondition DFT's relaxation, 2 runs (72 atoms): 31 to 34 s each on 4 vCPUs (Intel Xeon).", "ABINIT, r²SCAN relaxation, 2 runs (72 atoms): 2.1 h (6 k-points, 5 steps) and 3.5 h (9 k-points, 6 steps) on 16 vCPUs (AMD EPYC).", "ABINIT, r²SCAN single point with band energies (72 atoms, 16 k-points, bands at 51 k-points): 66 min on 16 vCPUs (AMD EPYC).", "Together these used 139 vCPU-hours."]}}